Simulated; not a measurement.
{"formula": "Dy2CdS4", "space_group": "Fd-3m", "property": "refractive index and optical absorption", "method": {"name": "r²SCAN+rVV10 by independent particles, moved to HSE06's gap, without excitons, local fields, phonons or spin–orbit coupling", "program": "our DFT code"}, "notes": ["The 4f electrons of Dy are held in the core, so every transition from or to them is missing, and the real crystal can absorb light below these onsets.", "The onsets share the error of HSE06's gap. In our tests on six semiconductors with 4f electrons in the core, HSE06's gap was narrower than the measured one, mostly an edge of absorption, by 0.35 eV on average and by up to 0.6.", "The remaining notes are on the crystal's structure and ground state.", "Dy is calculated as trivalent, with its 4f electrons held in the core, so their moment and levels are left out. Its PAW file is pslibrary's, regenerated with an added f projector that was set by agreement with VASP.", "The gap in r²SCAN+rVV10 is typically 20 to 30% too narrow, by our tests."], "caution": "Some of these results are doubtful; see the notes after them.", "structure": {"origin_choice": 2, "cell": {"a": 11.189}, "sites": [["Dy", "16c", 0, 0, 0], ["Cd", "8b", 0.375, 0.375, 0.375], ["S", "32e", 0.2433, 0.2433, 0.2433]], "relaxed_in": "r²SCAN+rVV10", "starting_structure": "a calculated one from the Materials Project"}, "values": {"refractive_index_at_long_wavelengths": 2.35, "electronic_permittivity": 5.54, "refractive_index_at_589_nm": 2.52, "abbe_number": null, "onset_of_direct_absorption_at_1_per_μm_eV": 3.14, "onset_above_band_gap_eV": 1.12, "onset_of_direct_absorption_at_10_per_μm_eV": 3.77, "direct_absorption_at_589_nm_per_μm": 0.63, "efficiency_of_an_ideal_solar_cell_0.5_μm_thick_by_direct_absorption_percent": 12.9}, "ground_state": {"method": "r²SCAN+rVV10", "program": "our DFT code", "energy_above_hull_meV_per_atom": 16, "magnetic_order_without_4f_moments": "none"}, "notes_on_the_results": {"notes": ["Every transition is moved up by 0.55 eV, which makes the least direct gap 2.02 eV, as in HSE06. That is also its band gap.", "The transition across r²SCAN+rVV10's least direct gap, at Γ, is allowed: its Kane energy 2|p|²/m is 1.10 eV, as a mean over polarisations. That is summed over the 3 transitions within about 0.03 eV of the lowest.", "Direct absorption that is under 1 per μm, but can still matter in a thick piece, begins at the least direct gap of 2.02 eV.", "Up to 9 eV, the mean ε₂, smoothed, has peaks of 9.2 at 4.6 eV and 9.7 at 7.5 eV.", "Light of 589 nm lies above the direct gap, so the index there is the real part of a complex one, which we haven't tested and which can change fast with the wavelength. The index rises by 0.0899 from 656 to 486 nm, for an Abbe number of 16.9, which doesn't count, since the crystal absorbs at or near those wavelengths.", "Sunlight (AM1.5G) offers 14.2 mA/cm² above the band gap of 2.02 eV, of which a film 500 nm thick on a mirror, with no reflection at its front, absorbs 8.2. With only the radiative loss of a perfect absorber with that gap, a film's efficiency would be 12.9%."], "on_the_method": {"known_error": "We have no test with 4f electrons held in the core, and in our tests on 54 other crystals with direct gaps over 1.2 eV, it missed the refractive index measured below the gap by 3% on average."}}, "run_times": {"this_property": ["Our DFT code, HSE06 single point (14 atoms, 4×4×4 k-mesh): 39 s on 16 vCPUs (AMD EPYC).", "Our DFT code, r²SCAN+rVV10 single point with independent-particle optics, 2 runs (14 atoms, 4×4×4 k-mesh): 22 s (1 k-point for the optics, 42 empty bands) and 2.2 min (84 empty bands) on 4 vCPUs (AMD EPYC).", "Together these used 21 vCPU-minutes."]}}